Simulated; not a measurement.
{"formula": "BaO3", "space_group": "Aea2", "property": "relaxed structure and formation energy", "method": {"name": "r²SCAN", "program": "dft", "known_error": "On oxides and halides in our tests, it missed measured formation enthalpies by 0.07 eV per atom and volumes by 1% on average. Its competing phases and elements may have used any of our builds. Put on one zero, their energies agreed within 0.13 meV per atom in nine of ten, but about one magnetic run in fifty ended in another state."}, "notes": ["A learned potential took the relaxation's first steps, and DFT finished it. No distortion of lower symmetry was looked for, except any that an order of spins or orbitals brings, so the crystal may be unstable against one.", "The hull is built from a list of measured and predicted phases of these elements, in the same method. Most of those were relaxed by a learned potential and then loosely by DFT, which in a few left the potential's cell as it was.", "A label such as O1 counts that element's sites, in the structure's order.", "The formation energy is relative to bcc Ba and O₂ molecules.", "Our list of phases has no other structure of this formula, so none was compared.", "The gap in r²SCAN is typically 20 to 30% too narrow, by our tests."], "values": {"formation_energy_eV_per_atom": -1.47, "energy_above_hull_meV_per_atom": 103, "cohesive_energy_eV_per_atom": 4.11, "band_gap_eV": 2.99, "gap_is_direct": true, "least_direct_gap_eV": 2.99, "density_g_per_cm3": 4.59, "volume_Å3_per_atom": 16.76, "magnetic_order": "none", "dimensions_of_bonding": 3, "is_polar": true, "nearest_neighbours_Å": {"O–O": 1.45, "Ba–O": 2.69}, "neighbours": {"Ba": "9 O at 2.69 to 2.99 Å [1 more O at 3.34 Å]", "O1": "2 O at 1.45 Å (108° apart) and 3 Ba (2 at 2.94 and 1 at 2.99 Å)", "O2": "1 O at 1.45 Å and 3 Ba (1 at 2.69, 1 at 2.72 and 1 at 2.76 Å)"}, "lowest_mixture_of_other_formulas": [{"formula": "BaO2", "space_group": "I4/mmm", "share_of_atoms": 0.75, "formation_energy_eV_per_atom": -2.087, "structure_is_from": "the Materials Project"}, {"formula": "O2", "space_group": "C2/m", "share_of_atoms": 0.25, "formation_energy_eV_per_atom": -0.028, "structure_is_from": "the Materials Project"}], "energy_above_that_mixture_meV_per_atom": 103}, "structure": {"cell": {"a": 5.863, "b": 7.225, "c": 6.33}, "sites": [["Ba", "4a", 0, 0, 0], ["O", "4a", 0, 0, 0.4721], ["O", "8b", 0.093, 0.1436, 0.6061]], "relaxed_in": "r²SCAN", "before_relaxation": {"source": "a calculated one from the Open Quantum Materials Database", "space_group": "Aea2", "cell": {"a": 5.787, "b": 7.152, "c": 6.186}, "sites": [["Ba", "4a", 0, 0, 0], ["O", "4a", 0, 0, 0.4679], ["O", "8b", 0.0925, 0.1473, 0.606]]}}, "notes_on_the_results": {"notes": ["Through its 9 O, Ba shares edges with 4 Ba, and corners with 10 Ba.", "No moments survive from a start with parallel spins.", "The band gap is direct, at the zone-boundary point k = (0, 1, 0). Here k is in the reciprocal axes of the conventional cell."]}, "run_times": {"relaxation_and_ground_state": ["The learned potential PET-MAD, first guess at the structure, which DFT may not use (8 atoms): 11 s on 4 vCPUs (Intel Xeon).", "r²SCAN single point, 2 runs (8 atoms): 9 s (72 k-points, spin-polarised) and 34 s (288 k-points) on 4 vCPUs (AMD EPYC).", "r²SCAN relaxation (8 atoms, 72 k-points, 6 steps): 7 s on 4 vCPUs (AMD EPYC 9R45).", "r²SCAN single point with band energies, 2 runs (8 atoms, 72 k-points): 7 s (bands at 19 k-points) and 12 s (bands at 102 k-points) on 4 vCPUs.", "Together these used 5.3 vCPU-minutes."]}}